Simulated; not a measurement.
{"formula": "RbLiMoO4", "space_group": "Cc", "property": "point defect", "of": {"defect": "Nd on Li's site"}, "method": {"name": "r²SCAN supercell at one k-point, searched from several starting structures in PBEsol, corrected for its size, and set against HSE06's band edges, with the 4f electrons of Nd held in the core, as many as Nd³⁺ has", "program": "VASP 6.6.1, with our DFT code for the band edges and the permittivity, and pydefect 0.10.1 for the correction", "known_error": "This sort of defect wasn't checked systematically, but donors' levels deeper than 0.1 eV were 0.4 eV from measured ones on average, and anion vacancies' 0.6 eV; any level at which the 4f shell of Nd gains or loses an electron is missing, and so is any charge that needs one; formation energies were 0.5 eV off for Schottky and Frenkel pairs, nearly all in halides, and a like calculation of neutral oxygen vacancies was 0.8 eV off."}, "notes": ["Charges from +2 to −4 were calculated, in a supercell of 56 atoms whose images lie 11.2 Å apart. There, at one mean-value k-point, away from Γ, VASP relaxed 29 defect structures with PBEsol, and then, with r²SCAN, the best at each charge that the defect held. A relaxation stops, often at its first step in the second functional, once it is predicted to gain under 4 meV more in the first or 8 meV in the second, and that gain is counted. One that runs out of steps may have up to 50 meV left. The size correction (after Kumagai and Oba) uses a static permittivity of 4.9 to 5.7 by axis.", "Only the nearest neighbours are listed, so longer bonds may be left out.", "The remaining notes are on the crystal's structure and ground state.", "In a wide-gap oxide of Ti, V, Nb, Ta, Mo or W, the gap in r²SCAN is typically 0 to 15% below the measured edge of absorption, by our tests."], "caution": "Some of these results are doubtful; see the notes after them.", "values": {"stable_charges": null, "transition_levels": null, "formation_energy_with_fermi_level_at_valence_band_top_eV": null, "formation_energy_with_fermi_level_in_mid_gap_eV": null}, "structure": {"cell": {"a": 9.717, "b": 5.668, "c": 10.034, "beta": 111.07}, "sites": [["Rb", "4a", 0, 0.2187, 0], ["Li", "4a", 0.1194, 0.2407, 0.3708], ["Mo", "4a", 0.2444, 0.2499, 0.7468], ["O", "4a", 0.1152, 0.0594, 0.7783], ["O", "4a", 0.2022, 0.4546, 0.2739], ["O", "4a", 0.236, 0.2118, 0.5693], ["O", "4a", 0.4243, 0.1851, 0.8661]], "relaxed_in": "r²SCAN", "starting_structure": "a calculated one from the Materials Project"}, "ground_state": {"method": "r²SCAN", "program": "our DFT code", "energy_above_hull_meV_per_atom": 0, "magnetic_order": "none"}, "notes_on_the_results": {"notes": ["The band edges are HSE06's, by our DFT code, 6.1 eV apart. Aligned by the mean electrostatic potential, HSE06's valence-band top lies 0.71 eV below r²SCAN's, and its conduction-band bottom 0.38 eV above r²SCAN's, whose gap is 5.04 eV with the supercell's settings. Unless it is said below, a deep level stays put while those edges move, so its depth changes by that edge's shift.", "The defect's levels aren't settled, since at a charge of −3 a run didn't finish or didn't settle, and at a charge of −4 the whole cell rearranged. Started from the same rearrangement, the perfect supercell gains nothing that matters in PBEsol, so the rearrangement is the defect's own, and reaches too far for this cell.", "The study goes on without counting those runs of the defect, so none of the numbers below is settled. That leaves no calculated state at a charge of −4, though one there may be stable. It may lie far lower, so any formation energy below may be far too high, and any charge beyond those that were calculated is a guess. As the Fermi level rises through the gap, the defect's charge goes from +2 to +1, then −1. (+2/+1) lies 3.60 eV above the valence-band top and 2.54 eV below the conduction-band bottom. (+1/−1) lies 5.45 eV above the valence-band top and 0.69 eV below the conduction-band bottom. It takes more than one electron at once, but there the charge 0 lies 0.00 eV higher, so near that a negative U isn't shown.", "At a charge of +2, it has 4 O at 2.23 to 2.26 Å, where Li had 4 O at 1.90 to 1.93 Å. At a charge of +1, with one unpaired electron and 77% of the atoms' spin on one Mo, it has 5 O at 2.22 to 2.40 Å, where Li had 4 O at 1.90 to 1.93 Å, and lies 0.8 Å off the site, and 5 O atoms have moved 0.6 to 0.8 Å off their sites. At a charge of −1, with one unpaired electron and 66% of the atoms' spin on one Mo, it has 4 O at 2.18 to 2.37 Å, where Li had 4 O at 1.90 to 1.93 Å, and lies 0.5 Å off the site, and 2 O atoms have moved 1.3 to 1.4 Å off their sites.", "Formation energy, not settled: 1.71 eV with the Fermi level in mid-gap (−4.42 eV at the valence-band top and 3.94 eV at the conduction-band bottom), under the conditions of growth that favour the defect most, with chemical potentials, counted from the elements at 0 K, of −4.53 eV for Nd and −1.67 eV for Li, in equilibrium with solid Rb₂MoO₄ from the Materials Project, solid Li₅Mo₃O₈ from our own calculations and solid Nd₅Mo₂O₁₂ (structure by analogy). Where the energy is below zero, the defect would form until it had moved the Fermi level.", "At a charge of +1 the defect can capture a hole from the valence-band top, which frees 3.60 eV. Its luminescence isn't settled, since its levels aren't, so these numbers are only for information. The atoms then move, by 10.1 amu^½ Å in mass-weighted distance, and give 1.24 eV to phonons, so the emission peaks at 2.35 eV. Of that relaxation, 0.27 eV is the correction for the cell's size, mostly for the ions' polarisation beyond it. The motion and its forces are only those within the cell. By the forces that set off that motion, the phonons' mean energy is 74 meV, and so the Huang–Rhys factor is 17. That makes the band 0.71 eV wide at half its height in the cold, and 0.75 eV at 300 K. The two states' parabolas cross 1.1 eV up, which is the classical barrier to capture without light. Any error in HSE06's gap passes into these energies.", "At a charge of 0, −3 and −4 at least one starting structure didn't settle, or rearranged the whole cell, and is left out. The 4f electrons of Nd are held in the core, so any band edge, level or trapping that they would bring is left out.", "These further numbers aren't settled. A state at a charge of −4 isn't counted, since the whole cell rearranged. If it is counted, then by r²SCAN's own states, at +2, +1, 0, −1, −2, −3 and −4, the uncounted state at a charge of −4 misses being stable by 3.13 eV."]}, "run_times": {"this_property": ["Our DFT code, r²SCAN single point (14 atoms, 32 k-points): 12 s on 4 vCPUs (Intel Xeon).", "Our DFT code, HSE06 single point with band energies (14 atoms, 24 k-points, bands at 2 k-points): 59 s on 16 vCPUs (Intel Xeon).", "Our DFT code, r²SCAN single point with band energies (14 atoms, 75 k-points, bands at 4 k-points): 20 s on 4 vCPUs (Intel Xeon).", "Our DFT code, r²SCAN DFPT Γ-point phonons, permittivity and Born charges with their ground state (14 atoms, 32 k-points, further k-points of its own for the field's response): 32 s on 16 vCPUs (AMD EPYC).", "pydefect, finite-size charge corrections, 32 runs: 1 to 4 s each on 4 vCPUs, summing to 72 s.", "Its runs, timed or not, include those on the perfect crystal, and any on an element, but not those behind its hull of competing phases."]}}